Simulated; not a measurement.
{"formula": "CaAgP", "space_group": "P-62m", "property": "optical response and colour of a metal", "method": {"name": "r²SCAN", "program": "dft", "known_error": "In our tests on 21 metals, its reflectance near 633 nm missed the measured one by 4 percentage points in the median, but by 19 to 28 in copper, TiN and AuAl₂, and in an earlier test by 38 in VN."}, "notes": ["The spectrum is that of independent particles, without local fields or spin–orbit coupling. The free electrons' damping isn't calculated, but taken as 0.1 eV. The transitions between bands are smeared by 0.1 eV, and their lifetimes, which would smooth peaks and dips, are left out.", "A reflectance is a flat surface's at normal incidence, and the colour is that of its mirror reflection in daylight. They and ε are means over polarisations. The film is free-standing and has that mean ε, and the sunlight is AM1.5G. The sphere is far smaller than the wavelength, and a value for a range is a mean over photon energy.", "r²SCAN puts the filled d bands of Ag too high, so any transitions from them begin too low, in a true metal by some tenths of an eV."], "caution": "Some of these results are doubtful; see the notes after them.", "values": {"unscreened_plasma_energy_of_free_electrons_eV": null, "polarisation_of_plasmon_and_onset": "none, as they are those of the mean ε", "lowest_plasmon_eV": null, "interband_onset_eV": null, "reflectance_percent": {"450 nm": 47, "550 nm": 38, "633 nm": 36, "650 nm": 37}, "permittivity_at_633_nm": {"ε1": 14, "ε2": 5.4}, "interband_ε2": {"0.5 eV": 1.3, "0.75 eV": 1.2, "1 eV": 1.5, "1.25 eV": 1.9, "1.5 eV": 2.7, "2 eV": 5.4, "3 eV": 18, "5 eV": 7.8}, "colour_CIELAB": {"L*": 68, "a*": 1, "b*": -8, "C*": 8}, "sunlight_absorbed_by_an_opaque_piece_percent": 62, "daylight_through_a_10_nm_film_percent": 38, "width_of_hyperbolic_range_eV": 0.0, "absorption_of_a_small_sphere_in_water_um2_per_um3": {"400 to 700 nm": 6.1, "700 to 1350 nm": 1.1}, "mean_interband_ε2_from_800_to_2500_nm": 1.7}, "structure": {"cell": {"a": 7.031, "c": 4.184}, "sites": [["Ca", "3f", 0.4119, 0, 0], ["Ag", "3g", 0.7482, 0, 0.5], ["P", "1a", 0, 0, 0], ["P", "2d", "1/3", "2/3", 0.5]], "relaxed_in": "r²SCAN", "starting_structure": "a measured one from the Crystallography Open Database"}, "ground_state": {"method": "r²SCAN", "program": "dft", "energy_above_hull_meV_per_atom": 0, "magnetic_order": "none"}, "notes_on_the_results": {"notes": ["In this method it is a semimetal, whose few free carriers depend on how the Fermi level is smeared. Their plasma energy comes out about 0.2 eV (0.1 across c and 0.3 along c), which is too rough to count as a value, and the plasmon gets none either.", "Up to 8 eV, the mean ε₂ of the transitions between bands has a local peak of 18 at 3.1 eV. It is already over 1 at 0.3 eV, the lowest energy that is looked at, so no onset is given.", "At 633 nm, depending on the polarisation, it reflects 39% across c and 30% along c, a contrast of 9 points.", "The absorption of a small sphere of it in water has no strong, clear peak between 0.5 and 5 eV, but rises to 63 μm² per μm³ by 5 eV. The sphere's plasmon needs ε₁ near −3.5 and a small ε₂.", "From 3.78 eV to 4.62 eV, ε₁ is negative for one polarisation and positive for another, and that is the widest of several such stretches. But to count as hyperbolic it has to be larger in size than ε₂ in both, and no such range is 0.05 eV wide. Within that stretch it comes nearest at 4.37 eV, where ε is −2.6 + 11i across c and 2.2 + 9.8i along c.", "The remaining notes are on the crystal's structure and ground state.", "The ground state's bands, in r²SCAN, touch or overlap only slightly, and that functional can close a real gap."]}, "run_times": {"this_property": ["r²SCAN single point with independent-particle optics (9 atoms, 225 k-points, 67 empty bands): 17 min on 4 vCPUs (AMD EPYC)."]}}